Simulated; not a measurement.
{"formula": "Ba2NbN3", "space_group": "C2/c", "property": "dielectric response", "method": {"name": "r²SCAN perturbation theory, at 0 K", "program": "dft"}, "notes": ["The indices and the reflectance, at normal incidence, hold well below the gap and above the vibrations, and the polarisability is by Clausius and Mossotti's relation. A single permittivity is a mean over directions, and the single index and the reflectance follow from the mean electronic permittivity. The principal indices are listed lowest first, and the birefringence is their spread.", "Tensors have x along a and y in the plane of a and b, and a Born tensor is that of the atom at its site's listed position, with a row for each direction of the field. An element's sites are numbered in the structure's order.", "The listed frequencies are harmonic, at Γ and transverse, with each degenerate set given once. Stability away from Γ wasn't calculated.", "The remaining notes are on the crystal's structure and ground state.", "The gap in r²SCAN is typically 20 to 30% too narrow, by our tests."], "caution": "Some of these results are doubtful; see the notes after them.", "structure": {"cell": {"a": 6.174, "b": 11.815, "c": 13.278, "beta": 91.49}, "sites": [["Ba", "8f", 0.2426, 0.1138, 0.4237], ["Ba", "8f", 0.2464, 0.1986, 0.8569], ["Nb", "8f", 0.2386, 0.498, 0.3338], ["N", "4e", 0, 0.0063, 0.25], ["N", "4e", 0, 0.567, 0.25], ["N", "8f", 0.1852, 0.3435, 0.3707], ["N", "8f", 0.223, 0.0895, 0.0495]], "relaxed_in": "r²SCAN", "starting_structure": "a calculated one from the Materials Project"}, "values": {"static_permittivity": 19.1, "electronic_permittivity": 5.92, "ionic_permittivity": 13.2, "refractive_index": 2.43, "principal_refractive_indices": [2.396, 2.434, 2.469], "birefringence": 0.074, "reflectance_below_the_gap": 0.174, "electronic_polarisability_Å3_per_formula_unit": 18.0, "static_permittivity_tensor": [[20.5, 0, -0.1], [0, 16.4, 0], [-0.1, 0, 20.4]], "electronic_permittivity_tensor": [[5.95, 0, -0.06], [0, 5.74, 0], [-0.06, 0, 6.07]], "born_charges_e": [{"site": "Ba1", "mean": 2.56, "tensor": [[2.32, -0.02, -0.08], [-0.03, 2.47, -0.3], [0.09, -0.24, 2.9]]}, {"site": "Ba2", "mean": 2.81, "tensor": [[2.69, -0.06, 0.08], [-0.15, 3.04, 0.26], [0, -0.02, 2.71]]}, {"site": "Nb", "mean": 3.62, "tensor": [[3.98, -0.07, -0.08], [0.18, 3.17, 0.5], [-0.12, -0.13, 3.72]]}, {"site": "N1", "mean": -3.07, "tensor": [[-4.99, 0, 2.13], [0, -1.18, 0], [2.07, 0, -3.05]]}, {"site": "N2", "mean": -2.92, "tensor": [[-4.08, 0, -1.85], [0, -1.66, 0], [-1.53, 0, -3.01]]}, {"site": "N3", "mean": -2.94, "tensor": [[-2.31, -0.55, 0.05], [-0.41, -4.12, 0.64], [0, 0.82, -2.4]]}, {"site": "N4", "mean": -3.06, "tensor": [[-2.14, 0.13, -0.11], [0.2, -3.14, 1.12], [-0.24, 1.15, -3.91]]}], "infrared_active_frequencies_cm-1": [52, 56, 72, 74, 88, 99, 107, 111, 114, 116, 132, 146, 158, 163, 173, 193, 214, 253, 266, 279, 309, 325, 333, 340, 386, 393, 469, 640, 658, 665, 678, 787, 891], "permittivity_that_each_adds": [0.76, 0.03, 0.27, 1.25, 0.45, 0.02, 0.02, 0.01, 0.11, 3.12, 1.98, 1.18, 0.01, 0.08, 0.73, 0.0, 0.32, 0.05, 0.11, 0.01, 0.44, 0.27, 0.0, 0.02, 0.04, 0.02, 0.09, 0.11, 0.54, 0.54, 0.6, 0.0, 0.02], "other_optical_frequencies_cm-1": [45, 57, 62, 69, 71, 78, 96, 98, 102, 103, 121, 122, 126, 133, 149, 155, 177, 193, 196, 229, 242, 260, 269, 332, 336, 351, 358, 366, 381, 465, 636, 638, 675, 740, 776, 896], "highest_polar_longitudinal_frequency_cm-1": 900}, "ground_state": {"method": "r²SCAN", "program": "dft", "energy_above_hull_meV_per_atom": 0, "magnetic_order": "none"}, "notes_on_the_results": {"notes": ["The k-mesh may be coarse for the vibrations. It wasn't refined further, since a small error in their forces would change the static permittivity by under 4%.", "Of the 13.2 that the ions add to the mean permittivity, 3.12 comes from the vibration at 116 cm⁻¹ (kinetic energy 34% Ba, 34% N and 31% Nb), 1.98 from that at 132 cm⁻¹ (45% Ba, 35% Nb and 21% N) and 1.25 from that at 74 cm⁻¹ (90% Ba). The lowest vibration that adds 0.1 or more is at 52 cm⁻¹ (84% Ba and 10% Nb), and adds 0.76. The polar vibrations' mean frequency, weighted by what each adds and taken over inverse squares, is 110 cm⁻¹.", "The lowest optical vibration's kinetic energy is 70% Ba and 21% Nb, and the highest one's 99% N.", "The structure's symmetry forbids piezoelectricity."], "on_the_method": {"known_error": "In our tests against measurements, in r²SCAN, electronic permittivities over 5, in transition metals' compounds, were typically 16% too high (12 crystals), and static ones under 20 in those compounds were 13% off (10, mostly measured at room temperature)."}}, "run_times": {"this_property": ["r²SCAN DFPT Γ-point phonons, permittivity and Born charges with their ground state (24 atoms, 30 k-points, further k-points of its own for the field's response): 88 s on 16 vCPUs (AMD EPYC)."]}}